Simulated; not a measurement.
{"formula": "La3Ag4Ga4", "space_group": "Immm", "property": "Bader charges", "method": {"name": "r²SCAN, with Bader's analysis of the density", "program": "our DFT code", "known_error": "In our tests on over 100 crystals, our DFT code's and VASP's mean charges of an element differed by 0.01 e in the median, and by about 0.3 e at most, in perchlorates, where our DFT code's match a calculation with all the electrons."}, "notes": ["Sites are numbered by element in the order of the structure's list, and are given only where an element's atoms differ by 0.05 e or more.", "A Bader charge is not an oxidation state: in a salt it's usually smaller, and in an alloy it also counts how the atoms share the space.", "Our own script averages the atoms' charges, and gives any maximum of the density on a bond between two like atoms of a non-metal or metalloid to those atoms.", "Electrons between the atoms, as in an electride, count as an atom's unless the density has a maximum there."], "values": {"mean_charges_e": {"La": 1.51, "Ag": -0.67, "Ga": -0.46}, "charges_of_unlike_sites_e": {"Ag1": -0.5, "Ag2": -0.85, "Ga1": -0.65, "Ga2": -0.27}, "mean_basin_volumes_Å3": {"La": 23.6, "Ag": 23.5, "Ga": 21.8}}, "structure": {"cell": {"a": 4.052, "b": 4.587, "c": 27.16}, "sites": [["La", "2a", 0, 0, 0], ["La", "4j", 0.5, 0, 0.3525], ["Ag", "4i", 0, 0, 0.2537], ["Ag", "4j", 0.5, 0, 0.0953], ["Ga", "4i", 0, 0, 0.4522], ["Ga", "4j", 0.5, 0, 0.1919]], "relaxed_in": "r²SCAN", "starting_structure": "a calculated one from the Alexandria database"}, "ground_state": {"method": "r²SCAN", "program": "our DFT code", "energy_above_hull_meV_per_atom": 74, "magnetic_order": "none"}, "run_times": {"this_property": ["Our DFT code, r²SCAN single point with Bader charges (11 atoms, 432 k-points): 17 s on 16 vCPUs (AMD EPYC)."]}}